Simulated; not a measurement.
{"formula": "Sr3Ga2TaO9", "space_group": "P-3m1", "property": "altermagnetism and spin splitting", "method": {"name": "r²SCAN", "program": "dft", "known_error": "Its classing of a given order agreed with a second analysis for all 137 antiferromagnets in our tests, so it is as sure as the calculated order and structure."}, "notes": ["These values belong to the calculated collinear order, which may well not be the real one, and another order would have others.", "The values leave out spin–orbit coupling.", "The remaining notes are on the crystal's structure and ground state.", "r²SCAN can give a metal moments that are too large, or that the real one lacks, and can choose the wrong order."], "caution": "The crystal's structure or ground state is in some doubt; see the notes after the results.", "structure": {"cell": {"a": 5.543, "c": 6.869}, "sites": [["Sr", "1a", 0, 0, 0], ["Sr", "2d", "1/3", "2/3", 0.3215], ["Ga", "2d", "1/3", "2/3", 0.8322], ["Ta", "1b", 0, 0, 0.5], ["O", "3e", 0.5, 0, 0], ["O", "6i", 0.1669, 0.8331, 0.6666]], "relaxed_in": "r²SCAN", "starting_structure": "a calculated one from the Alexandria database"}, "values": {"is_altermagnet": false, "largest_spin_moment_within_a_sphere_μB": 0.26}, "ground_state": {"method": "r²SCAN", "program": "dft", "energy_above_hull_meV_per_atom": 57, "magnetic_order": "antiferromagnetic", "kind_of_order_is_decided_in_this_method": false}, "notes_on_the_results": {"notes": ["In the calculated order, spins are parallel out to 5.54 Å, and opposed in all of the O1–O1 pairs at 6.87 Å and in none at 7.33 Å. An element's sites are numbered as they come in the structure. The real crystal's pattern can be another.", "It isn't an altermagnet, since a translation takes one spin's atoms to the other's, which makes the two spins' bands the same at every k-point. None of the orders that were searched is one.", "The remaining notes are on the crystal's structure and ground state.", "The magnetic order is undecided, since the lowest states are too close to rank with confidence.", "The ground state's Fermi level lies about 0.2 eV below a gap of about 4.4 eV, with 2 holes between them for every 30 atoms. The crystal's carriers and moments are those of holes in its anions' p bands. A functional without exact exchange spreads such holes too far, and so can a hybrid on the same symmetric structure. A real crystal would probably trap them, on single anions or in bonds between two, and not be a magnetic metal."]}}